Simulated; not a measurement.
{"formula": "KPdPS4", "space_group": "P4_2/mnm", "property": "infrared spectrum", "method": {"name": "r²SCAN+rVV10, from the harmonic vibrations at Γ and the Born charges, with the response to a field in r²SCAN", "program": "dft", "known_error": "In our tests of r²SCAN on 200 measured infrared and Raman lines of 41 crystals, half of the frequencies were within 1.6% and nine in ten within 7%, soft ones worst, but no intensity was compared with a measurement."}, "notes": ["By symmetry, the optical modes are 5A1g + 5B1g + 6B2g + 8Eg, seen in Raman spectra alone; 6A2u + 14Eu, seen in infrared spectra alone; and 3A1u + 4A2g + 6B1u + 2B2u, seen in neither.", "Only a few kinds of bond are examined in naming a mode's motion, so it may also stretch others.", "The lines are at their harmonic, transverse frequencies. Stability away from Γ wasn't calculated. Intensities are areas, averaged over directions and for a mole of the formula as it's written. A relative one has the largest as 100, and is null where symmetry forbids the line. Brackets give the direction of the field that is absorbed. Only the main shares of the kinetic energy are given.", "The remaining notes are on the crystal's structure and ground state.", "A real form can lie above another if it is made at high pressure or temperature. DFT can also misrank two forms, as r²SCAN puts rutile above anatase, and hcp Co above bcc.", "The gap in r²SCAN+rVV10 is typically 20 to 30% too narrow, by our tests."], "structure": {"cell": {"a": 8.573, "c": 10.378}, "sites": [["K", "4d", 0, 0.5, 0.25], ["Pd", "2a", 0, 0, 0], ["Pd", "2b", 0, 0, 0.5], ["P", "4f", 0.2492, 0.2492, 0], ["S", "8i", 0.2288, 0.4873, 0], ["S", "8j", 0.1426, 0.1426, 0.1524]], "relaxed_in": "r²SCAN+rVV10", "starting_structure": "a calculated one from the Materials Project"}, "values": {"infrared_active_lines": 20, "strongest_line_cm-1": 582, "its_intensity_km_per_mol": 864, "total_intensity_km_per_mol": 1649, "highest_polar_longitudinal_frequency_cm-1": 605, "lines": [{"frequency_cm-1": 30, "symmetry": "Eu (⊥ c)", "relative_intensity": 0, "raman_active": false, "kinetic_energy": "S 45%, Pd 41%", "motion": "shifts PS₄ groups"}, {"frequency_cm-1": 47, "symmetry": "Eg", "relative_intensity": null, "raman_active": true, "kinetic_energy": "K 48%, S 45%"}, {"frequency_cm-1": 49, "symmetry": "B1u", "relative_intensity": null, "raman_active": false, "kinetic_energy": "Pd 53%, S 40%"}, {"frequency_cm-1": 53, "symmetry": "B1g", "relative_intensity": null, "raman_active": true, "kinetic_energy": "S 79%, P 19%", "motion": "shifts PS₄ groups"}, {"frequency_cm-1": 57, "symmetry": "A2g", "relative_intensity": null, "raman_active": false, "kinetic_energy": "S 81%, P 19%", "motion": "shifts PS₄ groups"}, {"frequency_cm-1": 59, "symmetry": "Eu (⊥ c)", "relative_intensity": 0, "raman_active": false, "kinetic_energy": "Pd 61%, S 29%"}, {"frequency_cm-1": 60, "symmetry": "A2u (∥ c)", "relative_intensity": 0, "raman_active": false, "kinetic_energy": "Pd 63%, S 33%"}, {"frequency_cm-1": 67, "symmetry": "B1u", "relative_intensity": null, "raman_active": false, "kinetic_energy": "Pd 80%, S 19%"}, {"frequency_cm-1": 72, "symmetry": "Eg", "relative_intensity": null, "raman_active": true, "kinetic_energy": "K 55%, S 44%"}, {"frequency_cm-1": 85, "symmetry": "A1u", "relative_intensity": null, "raman_active": false, "kinetic_energy": "K 58%, S 42%"}, {"frequency_cm-1": 87, "symmetry": "Eg", "relative_intensity": null, "raman_active": true, "kinetic_energy": "S 58%, K 36%"}, {"frequency_cm-1": 88, "symmetry": "Eu (⊥ c)", "relative_intensity": 4, "raman_active": false, "kinetic_energy": "K 77%, Pd 19%"}, {"frequency_cm-1": 97, "symmetry": "Eu (⊥ c)", "relative_intensity": 2, "raman_active": false, "kinetic_energy": "K 86%"}, {"frequency_cm-1": 100, "symmetry": "A2u (∥ c)", "relative_intensity": 2, "raman_active": false, "kinetic_energy": "Pd 50%, K 39%"}, {"frequency_cm-1": 116, "symmetry": "Eg", "relative_intensity": null, "raman_active": true, "kinetic_energy": "K 51%, S 43%"}, {"frequency_cm-1": 118, "symmetry": "B2u", "relative_intensity": null, "raman_active": false, "kinetic_energy": "S 100%", "motion": "turns PS₄ groups"}, {"frequency_cm-1": 124, "symmetry": "B1g", "relative_intensity": null, "raman_active": true, "kinetic_energy": "K 94%"}, {"frequency_cm-1": 130, "symmetry": "A1u", "relative_intensity": null, "raman_active": false, "kinetic_energy": "S 84%, K 16%"}, {"frequency_cm-1": 131, "symmetry": "Eu (⊥ c)", "relative_intensity": 0, "raman_active": false, "kinetic_energy": "S 49%, Pd 32%"}, {"frequency_cm-1": 136, "symmetry": "B1u", "relative_intensity": null, "raman_active": false, "kinetic_energy": "S 64%, Pd 23%"}, {"frequency_cm-1": 136, "symmetry": "B2g", "relative_intensity": null, "raman_active": true, "kinetic_energy": "K 99%"}, {"frequency_cm-1": 151, "symmetry": "Eu (⊥ c)", "relative_intensity": 0, "raman_active": false, "kinetic_energy": "Pd 57%, S 42%"}, {"frequency_cm-1": 155, "symmetry": "A2u (∥ c)", "relative_intensity": 3, "raman_active": false, "kinetic_energy": "K 42%, S 39%"}, {"frequency_cm-1": 157, "symmetry": "Eg", "relative_intensity": null, "raman_active": true, "kinetic_energy": "S 91%", "motion": "bends PS₄ groups"}, {"frequency_cm-1": 165, "symmetry": "B2u", "relative_intensity": null, "raman_active": false, "kinetic_energy": "S 100%", "motion": "bends PS₄ groups"}, {"frequency_cm-1": 179, "symmetry": "A1u", "relative_intensity": null, "raman_active": false, "kinetic_energy": "S 74%, K 26%", "motion": "bends PS₄ groups"}, {"frequency_cm-1": 201, "symmetry": "A1g", "relative_intensity": null, "raman_active": true, "kinetic_energy": "S 68%, P 32%", "motion": "shifts PS₄ groups"}, {"frequency_cm-1": 202, "symmetry": "B2g", "relative_intensity": null, "raman_active": true, "kinetic_energy": "S 69%, P 31%", "motion": "shifts PS₄ groups"}, {"frequency_cm-1": 206, "symmetry": "A2g", "relative_intensity": null, "raman_active": false, "kinetic_energy": "S 81%, P 19%", "motion": "bends PS₄ groups"}, {"frequency_cm-1": 209, "symmetry": "Eg", "relative_intensity": null, "raman_active": true, "kinetic_energy": "S 82%, P 17%"}, {"frequency_cm-1": 209, "symmetry": "B1g", "relative_intensity": null, "raman_active": true, "kinetic_energy": "S 80%, P 18%", "motion": "bends PS₄ groups"}, {"frequency_cm-1": 235, "symmetry": "B1u", "relative_intensity": null, "raman_active": false, "kinetic_energy": "S 68%, P 20%", "motion": "bends PS₄ groups"}, {"frequency_cm-1": 236, "symmetry": "Eu (⊥ c)", "relative_intensity": 0, "raman_active": false, "kinetic_energy": "S 68%, P 21%", "motion": "bends PS₄ groups"}, {"frequency_cm-1": 240, "symmetry": "A2u (∥ c)", "relative_intensity": 1, "raman_active": false, "kinetic_energy": "S 67%, P 19%", "motion": "bends PS₄ groups"}, {"frequency_cm-1": 266, "symmetry": "Eu (⊥ c)", "relative_intensity": 30, "raman_active": false, "kinetic_energy": "S 65%, P 26%", "motion": "bends PS₄ groups"}, {"frequency_cm-1": 285, "symmetry": "Eg", "relative_intensity": null, "raman_active": true, "kinetic_energy": "S 99%", "motion": "stretches Pd–S"}, {"frequency_cm-1": 302, "symmetry": "B1g", "relative_intensity": null, "raman_active": true, "kinetic_energy": "S 98%", "motion": "stretches Pd–S"}, {"frequency_cm-1": 302, "symmetry": "A2g", "relative_intensity": null, "raman_active": false, "kinetic_energy": "S 99%", "motion": "stretches Pd–S"}, {"frequency_cm-1": 303, "symmetry": "Eu (⊥ c)", "relative_intensity": 18, "raman_active": false, "kinetic_energy": "Pd 50%, S 50%", "motion": "stretches Pd–S"}, {"frequency_cm-1": 311, "symmetry": "A2u (∥ c)", "relative_intensity": 0, "raman_active": false, "kinetic_energy": "S 68%, Pd 31%", "motion": "stretches Pd–S"}, {"frequency_cm-1": 311, "symmetry": "B1u", "relative_intensity": null, "raman_active": false, "kinetic_energy": "S 68%, Pd 32%", "motion": "stretches Pd–S"}, {"frequency_cm-1": 319, "symmetry": "Eu (⊥ c)", "relative_intensity": 6, "raman_active": false, "kinetic_energy": "S 58%, Pd 42%", "motion": "stretches Pd–S"}, {"frequency_cm-1": 322, "symmetry": "A1g", "relative_intensity": null, "raman_active": true, "kinetic_energy": "S 99%", "motion": "bends PS₄ groups"}, {"frequency_cm-1": 323, "symmetry": "B2g", "relative_intensity": null, "raman_active": true, "kinetic_energy": "S 99%", "motion": "bends PS₄ groups"}, {"frequency_cm-1": 325, "symmetry": "Eu (⊥ c)", "relative_intensity": 0, "raman_active": false, "kinetic_energy": "S 68%, Pd 32%", "motion": "stretches Pd–S"}, {"frequency_cm-1": 343, "symmetry": "A1g", "relative_intensity": null, "raman_active": true, "kinetic_energy": "S 96%", "motion": "bends PS₄ groups"}, {"frequency_cm-1": 345, "symmetry": "B2g", "relative_intensity": null, "raman_active": true, "kinetic_energy": "S 96%", "motion": "bends PS₄ groups"}, {"frequency_cm-1": 417, "symmetry": "Eu (⊥ c)", "relative_intensity": 0, "raman_active": false, "kinetic_energy": "S 100%", "motion": "stretches P–S symmetrically"}, {"frequency_cm-1": 421, "symmetry": "B2g", "relative_intensity": null, "raman_active": true, "kinetic_energy": "S 100%", "motion": "stretches P–S symmetrically"}, {"frequency_cm-1": 422, "symmetry": "A1g", "relative_intensity": null, "raman_active": true, "kinetic_energy": "S 100%", "motion": "stretches P–S symmetrically"}, {"frequency_cm-1": 546, "symmetry": "A2g", "relative_intensity": null, "raman_active": false, "kinetic_energy": "P 62%, S 38%", "motion": "stretches P–S antisymmetrically"}, {"frequency_cm-1": 547, "symmetry": "Eu (⊥ c)", "relative_intensity": 14, "raman_active": false, "kinetic_energy": "P 59%, S 40%", "motion": "stretches P–S antisymmetrically"}, {"frequency_cm-1": 547, "symmetry": "B1g", "relative_intensity": null, "raman_active": true, "kinetic_energy": "P 62%, S 37%", "motion": "stretches P–S antisymmetrically"}, {"frequency_cm-1": 556, "symmetry": "Eg", "relative_intensity": null, "raman_active": true, "kinetic_energy": "P 62%, S 38%", "motion": "stretches P–S antisymmetrically"}, {"frequency_cm-1": 557, "symmetry": "A2u (∥ c)", "relative_intensity": 9, "raman_active": false, "kinetic_energy": "P 59%, S 41%", "motion": "stretches P–S antisymmetrically"}, {"frequency_cm-1": 561, "symmetry": "B1u", "relative_intensity": null, "raman_active": false, "kinetic_energy": "P 59%, S 41%", "motion": "stretches P–S antisymmetrically"}, {"frequency_cm-1": 582, "symmetry": "Eu (⊥ c)", "relative_intensity": 100, "raman_active": false, "kinetic_energy": "P 61%, S 39%", "motion": "stretches P–S antisymmetrically"}, {"frequency_cm-1": 591, "symmetry": "A1g", "relative_intensity": null, "raman_active": true, "kinetic_energy": "P 63%, S 37%", "motion": "stretches P–S antisymmetrically"}, {"frequency_cm-1": 608, "symmetry": "B2g", "relative_intensity": null, "raman_active": true, "kinetic_energy": "P 64%, S 36%", "motion": "stretches P–S antisymmetrically"}]}, "ground_state": {"method": "r²SCAN+rVV10", "program": "dft", "energy_above_hull_meV_per_atom": 8, "magnetic_order": "none"}, "notes_on_the_results": {"notes": ["The Born charges, as means over directions and each element's atoms, are 1.23 for K, 0.21 for Pd, 2.61 for P and −1.01 for S. A line's dipole needn't follow from the mean Born charges, since their principal values run from −0.28 to 1.05 for Pd, from 1.19 to 5.45 for P and from −1.86 to −0.41 for S.", "The remaining notes are on the crystal's structure and ground state.", "The crystal lies 8 meV per atom above another structure of this formula, one from OQMD in space group I4/mcm."]}, "run_times": {"this_property": ["r²SCAN+rVV10 finite-difference Γ-point phonons with their ground state (28 atoms, 36 k-points): 2.8 min on 16 vCPUs (AMD EPYC).", "r²SCAN DFPT permittivity and Born charges with their ground state (28 atoms, 36 k-points, further k-points of its own for the field's response): 46 s on 16 vCPUs (AMD EPYC).", "Together these used 58 vCPU-minutes."]}}